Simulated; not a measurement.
{"formula": "Hf3O3N2", "space_group": "Cm", "property": "second-order optical susceptibility", "method": {"name": "r²SCAN perturbation theory to third order, for the electrons at low frequency with the ions held", "program": "The DFT code, with our own scripts for the figures over directions", "known_error": "In our tests on 17 crystals with gaps over 1.5 eV in r²SCAN, a main entry was typically 15% from the one measured with infrared light and at worst 3 times it, in NaNO₂, and small entries were far rougher."}, "notes": ["The response has local fields but no excitons, and keeps r²SCAN's own gap, which is about 3.7 eV on its k-mesh, though a mesh can miss the band edges.", "d is half of χ⁽²⁾, in Voigt's notation with x, y and z along a, b and c. Symmetry, and Kleinman's at low frequency, gives the entries that aren't listed, and all change sign in the inverted crystal.", "A powder's d is Kurtz and Perry's root mean square over orientations, which ignores phase matching. The largest d is a size, without its sign.", "Miller's ratio is the powder's d over the cube of the mean linear susceptibility.", "The values leave out spin–orbit coupling.", "The remaining notes are on the crystal's structure and ground state.", "The gap in r²SCAN is typically 20 to 30% too narrow, by our tests."], "caution": "The crystal's structure or ground state is in some doubt; see the notes after the results.", "structure": {"cell": {"a": 10.465, "b": 4.037, "c": 10.541, "beta": 90.37}, "sites": [["Hf", "2a", 0, 0, 0], ["Hf", "2a", 0.0023, 0, 0.378], ["Hf", "2a", 0.0527, 0, 0.6809], ["Hf", "2a", 0.6686, 0, 0.1891], ["Hf", "2a", 0.7135, 0, 0.5004], ["Hf", "2a", 0.7164, 0, 0.8716], ["O", "2a", 0.1076, 0, 0.1846], ["O", "2a", 0.1689, 0, 0.866], ["O", "2a", 0.8147, 0, 0.3211], ["O", "2a", 0.8191, 0, 0.0563], ["O", "2a", 0.9043, 0, 0.5531], ["O", "2a", 0.9083, 0, 0.8248], ["N", "2a", 0.1591, 0, 0.5114], ["N", "2a", 0.5565, 0, 0.3553], ["N", "2a", 0.5621, 0, 0.0102], ["N", "2a", 0.6225, 0, 0.6931]], "relaxed_in": "r²SCAN", "starting_structure": "a calculated one from the Alexandria database"}, "values": {"powder_d_pm_per_V": 4.0, "largest_d_with_pump_and_harmonic_polarised_alike_pm_per_V": 6.1, "light_polarised_for_that_d": "at θ = 88° from z and φ = 54° from x", "d_pm_per_V": {"d12": 5.11, "d13": -4.11, "d33": -1.37, "d11": 0.87, "d32": 0.37, "d31": 0.26}, "refractive_indices_for_light_polarised": {"at θ = 86° from z and φ = 180° from x": 2.131, "at θ = 4° from z and φ = 0° from x": 2.248, "along b": 2.351}, "miller_ratio_pm_per_V": 0.061}, "ground_state": {"method": "r²SCAN", "program": "dft", "energy_above_hull_meV_per_atom": 20, "magnetic_order": "none"}, "notes_on_the_results": {"notes": ["The remaining notes are on the crystal's structure and ground state.", "The crystal lies 20 meV per atom above another structure of this formula, one from our own calculations in space group Cmc2_1."]}, "run_times": {"this_property": ["r²SCAN DFPT Raman tensors and χ⁽²⁾ with their ground state (16 atoms, 32 k-points, 72-point k-mesh for the density and further k-points of its own for the field's response): 2.9 min on 16 vCPUs (AMD EPYC)."]}}